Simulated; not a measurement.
{"formula": "CaSc2SiN4", "space_group": "Cmcm", "property": "lattice thermal conductivity", "of": {"temperature_K": 300}, "method": {"name": "harmonic phonons by finite displacements in r²SCAN", "program": "Our DFT code for the forces and phonopy 4.13 for the interpolation, with our own scripts for the force constants and sums", "known_error": "In our tests of r²SCAN, 11 of 136 crystals with a measured structure had an imaginary mode, and in 7 crystals whose lowest mode was at 20i to 73i cm⁻¹, VASP's lay within 9 cm⁻¹ of it."}, "notes": ["Wavevectors q are in the reciprocal axes of the conventional cell.", "The remaining notes are on the crystal's structure and ground state.", "The gap in r²SCAN is typically 20 to 30% too narrow, by our tests."], "values": {"conductivity_W_per_m_K": null}, "structure": {"cell": {"a": 3.125, "b": 11.001, "c": 11.002}, "sites": [["Ca", "4c", 0, 0.0988, 0.25], ["Sc", "8f", 0, 0.3694, 0.0365], ["Si", "4c", 0, 0.8279, 0.25], ["N", "4a", 0, 0, 0], ["N", "4c", 0, 0.4155, 0.25], ["N", "8f", 0, 0.2588, 0.6219]], "relaxed_in": "r²SCAN", "starting_structure": "a calculated one from the Alexandria database"}, "ground_state": {"method": "r²SCAN", "program": "our DFT code", "energy_above_hull_meV_per_atom": 96, "magnetic_order": "none"}, "notes_on_the_results": {"notes": ["No conductivity was calculated, since the Boltzmann equation needs every phonon to be real.", "There are imaginary modes at 1 of the 12 wavevectors that were calculated. The lowest calculated mode is 20i cm⁻¹ at q = (1/2, 1/2, 0). It has 86% of its kinetic energy on Ca and 14% on N, and moves the atoms mostly along c. Ca moves furthest. So the crystal would probably distort at 0 K, unless zero-point motion prevents it. Heat can make such a structure stable, which harmonic phonons can't show."]}, "run_times": {"this_property": ["Our DFT code, r²SCAN single point (16 atoms, 192 k-points): 42 s on 4 vCPUs (Intel Xeon).", "Our DFT code, r²SCAN single point, 129 runs: from 13 s (16 atoms, 192 k-points) to 3.1 min (96 atoms, 32 k-points) on 16 vCPUs, summing to 2.4 h.", "Our DFT code, r²SCAN DFPT permittivity and Born charges with their ground state (16 atoms, 80 k-points, further k-points of its own for the field's response): 38 s on 16 vCPUs (Intel Xeon).", "phonopy, phonon spectrum and thermal properties from given force constants (16 atoms): 14 s on 4 vCPUs (Intel Xeon).", "phonopy, phonon density of states from given force constants (16 atoms): 7 s on 4 vCPUs (Intel Xeon).", "Together these used 38 vCPU-hours."]}}